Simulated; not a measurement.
{"material": "amorphous Hf₄₇Si₃₁Zr₂₂ oxide", "nominal_atomic_percent": {"Hf": 15.67, "O": 66.67, "Si": 10.33, "Zr": 7.33}, "how_its_cells_were_made": "The learned potential PET-MAD-S 1.6 cooled 6 melts of about 100 atoms (starting temperature 4000 to 4500 K) at 87 to 99 K/ps, with its pressure corrected to DFT's, to 45% of their starting temperature, and then to 300 K in a few ps. VASP, in r²SCAN+rVV10 without spin, then relaxed each glass's atoms and volume at 0 K. Springs kept the hot anions from pairing. So fast a quench leaves more disorder than a real glass has, and the composition may really crystallise or unmix.", "cell": "Number 3 of 6. One cell's values scatter about the glass's.", "atoms_in_the_cell": {"Hf": 16, "O": 68, "Si": 11, "Zr": 7}, "structure": {"method": "A learned potential's quench, last relaxed in r²SCAN+rVV10 by our DFT code.", "cubic_cell_side_angstrom": 10.775, "positions_angstrom": {"Hf": [[9.39, 7.22, 1.41], [9.34, 1.32, 6.44], [1.03, 4.29, 7.18], [10.59, 1.92, 9.88], [7.83, 10.09, 0.58], [6.63, 6.64, 0.12], [3.34, 1.99, 9.5], [0.43, 5.5, 3.45], [4.9, 4.72, 2.81], [9.49, 5.15, 9.33], [1.2, 7.33, 9.61], [7.25, 1.61, 9.15], [7.39, 3.61, 0.9], [5.23, 1.13, 1.19], [7.37, 3.81, 5.9], [8.78, 8.92, 8.55]], "O": [[8.62, 2.95, 9.97], [3.56, 0.77, 0.27], [4.16, 7.43, 5.81], [9.7, 0.51, 8.36], [1.05, 4.81, 1.69], [2.71, 3.38, 7.96], [0.66, 2.32, 0.86], [1.04, 10.18, 1.77], [8.87, 6.9, 8.34], [7.39, 7.62, 1.95], [0.29, 3.19, 3.66], [6.71, 8.72, 4.38], [0.38, 6.04, 8.12], [8.4, 5.47, 0.24], [4.61, 9.44, 7.85], [5.34, 6.71, 3.39], [3.67, 9.13, 3.03], [8.73, 2.61, 4.78], [0.23, 3.79, 9.22], [6.64, 4.55, 4.15], [7.61, 2.07, 7.25], [0.01, 9.0, 9.56], [8.09, 5.74, 5.75], [9.18, 5.82, 2.96], [8.98, 7.96, 4.79], [2.23, 6.52, 4.03], [2.18, 8.44, 8.18], [2.65, 3.05, 2.64], [0.37, 0.35, 6.22], [10.49, 6.51, 10.63], [0.12, 5.53, 5.53], [2.62, 10.35, 6.34], [7.66, 8.8, 6.9], [6.53, 5.31, 1.71], [7.83, 4.63, 8.06], [5.43, 2.07, 9.72], [10.29, 3.03, 6.87], [2.79, 3.44, 10.75], [5.56, 3.05, 1.78], [5.47, 0.72, 3.17], [2.23, 7.69, 0.7], [5.81, 2.48, 5.41], [4.07, 4.82, 4.74], [4.11, 1.34, 7.52], [1.95, 3.41, 5.45], [1.49, 0.98, 9.08], [2.76, 5.65, 6.71], [10.3, 8.77, 7.1], [8.08, 8.19, 10.45], [5.11, 10.71, 5.56], [8.46, 10.67, 5.27], [4.92, 7.58, 0.61], [8.76, 3.22, 2.21], [1.57, 0.94, 4.05], [1.13, 9.19, 4.5], [3.22, 6.46, 9.59], [9.83, 0.93, 2.98], [0.27, 7.31, 2.52], [9.69, 0.46, 0.36], [7.47, 10.4, 9.37], [9.32, 9.36, 1.86], [6.15, 4.72, 10.03], [7.22, 1.35, 0.61], [5.54, 4.39, 7.2], [3.63, 2.0, 4.67], [5.99, 9.94, 1.22], [3.69, 5.5, 1.44], [5.89, 6.7, 8.62]], "Si": [[3.28, 6.19, 5.23], [3.53, 6.73, 0.43], [4.17, 10.63, 6.87], [1.46, 10.58, 5.16], [9.59, 2.49, 3.37], [1.79, 3.44, 1.23], [6.32, 5.11, 8.45], [1.98, 2.51, 4.06], [10.32, 10.71, 1.79], [7.97, 9.16, 5.34], [5.1, 1.25, 4.61]], "Zr": [[4.04, 7.52, 7.79], [5.49, 8.64, 2.78], [0.9, 10.07, 8.01], [3.91, 3.34, 6.33], [7.42, 6.42, 3.87], [1.82, 8.61, 2.7], [9.71, 6.9, 6.42]]}}, "density": {"method": "The volume that VASP's r²SCAN+rVV10 gave after the learned potential's quench.", "known_error": "It was 4% from the measured density (root mean square) in 45 oxide glasses and dense films.", "g_per_cm3": 6.49}, "thermal_conductivity": {"method": "Calculated by the harmonic theory of Allen and Feldman, in r²SCAN+rVV10 without spin, by our plane-wave PAW DFT code. That relaxed the cell's atoms again at its volume, to 0.003 eV/Å, and found its force constants by perturbation theory, at 500 eV and Γ. They were interpolated to 4×4×4 wavevectors, with the long-ranged forces of the Born charges. A mode's diffusivity sums its couplings to the others by the heat flux, and we gave that sum's delta function a Gaussian's standard deviation of 1.2 meV, which is four spacings of the lower half of the modes. The modes have Bose–Einstein statistics, and the structure is frozen at every temperature. Anharmonicity, the long free paths of sound waves, any electrons' heat and a film's interfaces are left out.", "known_error": "It usually reads low, and it failed its check on films. For about 55 bulk oxide glasses at room temperature, it gave a median 0.8 of the measured value, and 0.65 to 1.1 for eight in ten. About a quarter of those were measured as diffusivities, which we multiplied by our own heat capacities. For 19 oxide and nitride films the median was 0.8 too, but that range was 0.5 to 1.6, and it predicted the changes between one laboratory's films no better than assuming none. In–Zn and In–Ga–Zn oxides read 0.45 to 0.75, and no oxide of Hf or Zr could be checked. Other temperatures are nearly unchecked, and the cold values can be much lower still, as Si₃N₄'s was at 100 K.", "at_300_k_w_per_m_k": 0.748, "along_x_y_and_z_at_300_k_w_per_m_k": [0.729, 0.743, 0.772], "by_temperature_w_per_m_k": {"100 K": 0.36, "150 K": 0.502, "200 K": 0.61, "250 K": 0.689, "300 K": 0.748, "400 K": 0.825, "500 K": 0.869, "600 K": 0.897}}, "dielectric_response": {"method": "Perturbation theory in r²SCAN+rVV10 by our DFT code, on a shifted 2×2×2 mesh, with the ions' part from the harmonic modes at Γ. One soft mode can dominate that part in a cell.", "known_error": "These weren't themselves checked against measurements. In 356 oxide cells both constants were a median 2% above those of a method in VASP, whose static constant erred by about 25% against measured oxides. That one was 1.6 to 1.8 times too high for five of nine films with much La or Zr, and only 0.4 to 0.6 of the four highest measured constants, those of Nb₂O₅, SrTa₂O₆, LaLuO₃ and a bismuth borate.", "electronic_dielectric_constant": 3.79, "static_dielectric_constant": 13.9, "mean_born_charges_e": {"Hf": 4.85, "O": -2.23, "Si": 3.57, "Zr": 4.96}}, "run_times": ["r²SCAN+rVV10 relaxation, perturbation theory with a field and Allen–Feldman sums in our DFT code (102 atoms): 611 s on 16 vCPUs (AMD EPYC)."]}